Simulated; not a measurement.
{"formula": "BaCO3", "space_group": "Pnma", "property": "infrared spectrum", "method": {"name": "r²SCAN, from the harmonic vibrations at Γ and the Born charges", "program": "dft", "known_error": "In our tests of r²SCAN on 200 measured infrared and Raman lines of 41 crystals, half of the frequencies were within 1.6% and nine in ten within 7%, soft ones worst, but no intensity was compared with a measurement."}, "notes": ["By symmetry, the optical modes are 9Ag + 6B1g + 9B2g + 6B3g, seen in Raman spectra alone; 8B1u + 5B2u + 8B3u, seen in infrared spectra alone; and 6Au, seen in neither.", "The lines are at their harmonic, transverse frequencies. Stability away from Γ wasn't calculated. Intensities are areas, averaged over directions and for a mole of the formula as it's written. A relative one has the largest as 100, and is null where symmetry forbids the line. Brackets give the direction of the field that is absorbed. Only the main shares of the kinetic energy are given. A line with no motion named may still stretch bonds.", "The remaining notes are on the crystal's structure and ground state.", "The gap in r²SCAN is typically 20 to 30% too narrow, by our tests."], "caution": "Some of these results are doubtful; see the notes after them.", "values": {"infrared_active_lines": 21, "strongest_line_cm-1": 1430, "its_intensity_km_per_mol": 1250, "total_intensity_km_per_mol": 3126, "highest_polar_longitudinal_frequency_cm-1": 1532, "lines": [{"frequency_cm-1": 73, "symmetry": "Ag", "relative_intensity": null, "raman_active": true, "kinetic_energy": "Ba 72%, O 22%"}, {"frequency_cm-1": 76, "symmetry": "B1u (∥ c)", "relative_intensity": 0, "raman_active": false, "kinetic_energy": "Ba 83%, O 17%"}, {"frequency_cm-1": 77, "symmetry": "Au", "relative_intensity": null, "raman_active": false, "kinetic_energy": "Ba 84%"}, {"frequency_cm-1": 79, "symmetry": "B1g", "relative_intensity": null, "raman_active": true, "kinetic_energy": "Ba 72%, O 22%"}, {"frequency_cm-1": 89, "symmetry": "B3g", "relative_intensity": null, "raman_active": true, "kinetic_energy": "Ba 82%"}, {"frequency_cm-1": 95, "symmetry": "B2g", "relative_intensity": null, "raman_active": true, "kinetic_energy": "Ba 92%"}, {"frequency_cm-1": 99, "symmetry": "Ag", "relative_intensity": null, "raman_active": true, "kinetic_energy": "Ba 93%"}, {"frequency_cm-1": 135, "symmetry": "B2g", "relative_intensity": null, "raman_active": true, "kinetic_energy": "Ba 100%"}, {"frequency_cm-1": 136, "symmetry": "B1g", "relative_intensity": null, "raman_active": true, "kinetic_energy": "O 89%", "motion": "turns CO₃ groups"}, {"frequency_cm-1": 138, "symmetry": "B2u (∥ b)", "relative_intensity": 2, "raman_active": false, "kinetic_energy": "O 90%", "motion": "turns CO₃ groups"}, {"frequency_cm-1": 141, "symmetry": "B3u (∥ a)", "relative_intensity": 2, "raman_active": false, "kinetic_energy": "Ba 88%"}, {"frequency_cm-1": 144, "symmetry": "Ag", "relative_intensity": null, "raman_active": true, "kinetic_energy": "O 76%, C 19%", "motion": "shifts CO₃ groups"}, {"frequency_cm-1": 146, "symmetry": "Au", "relative_intensity": null, "raman_active": false, "kinetic_energy": "O 71%", "motion": "shifts CO₃ groups"}, {"frequency_cm-1": 149, "symmetry": "B3u (∥ a)", "relative_intensity": 10, "raman_active": false, "kinetic_energy": "O 49%, Ba 39%", "motion": "shifts CO₃ groups"}, {"frequency_cm-1": 149, "symmetry": "B1u (∥ c)", "relative_intensity": 4, "raman_active": false, "kinetic_energy": "O 67%, Ba 26%"}, {"frequency_cm-1": 154, "symmetry": "B2g", "relative_intensity": null, "raman_active": true, "kinetic_energy": "O 94%", "motion": "turns CO₃ groups"}, {"frequency_cm-1": 155, "symmetry": "B3g", "relative_intensity": null, "raman_active": true, "kinetic_energy": "O 68%, Ba 17%", "motion": "shifts CO₃ groups"}, {"frequency_cm-1": 156, "symmetry": "Ag", "relative_intensity": null, "raman_active": true, "kinetic_energy": "O 62%, Ba 27%", "motion": "shifts CO₃ groups"}, {"frequency_cm-1": 167, "symmetry": "B3u (∥ a)", "relative_intensity": 0, "raman_active": false, "kinetic_energy": "O 80%, C 19%", "motion": "shifts CO₃ groups"}, {"frequency_cm-1": 173, "symmetry": "B2u (∥ b)", "relative_intensity": 3, "raman_active": false, "kinetic_energy": "O 93%", "motion": "turns CO₃ groups"}, {"frequency_cm-1": 174, "symmetry": "B3g", "relative_intensity": null, "raman_active": true, "kinetic_energy": "O 100%", "motion": "turns CO₃ groups"}, {"frequency_cm-1": 176, "symmetry": "B1g", "relative_intensity": null, "raman_active": true, "kinetic_energy": "O 70%, Ba 19%", "motion": "shifts CO₃ groups"}, {"frequency_cm-1": 181, "symmetry": "B2u (∥ b)", "relative_intensity": 11, "raman_active": false, "kinetic_energy": "O 74%, Ba 19%"}, {"frequency_cm-1": 189, "symmetry": "Au", "relative_intensity": null, "raman_active": false, "kinetic_energy": "O 98%", "motion": "turns CO₃ groups"}, {"frequency_cm-1": 190, "symmetry": "B1u (∥ c)", "relative_intensity": 11, "raman_active": false, "kinetic_energy": "O 73%, Ba 21%"}, {"frequency_cm-1": 190, "symmetry": "B2g", "relative_intensity": null, "raman_active": true, "kinetic_energy": "O 74%, C 18%", "motion": "shifts CO₃ groups"}, {"frequency_cm-1": 202, "symmetry": "B1g", "relative_intensity": null, "raman_active": true, "kinetic_energy": "O 100%", "motion": "turns CO₃ groups"}, {"frequency_cm-1": 203, "symmetry": "Au", "relative_intensity": null, "raman_active": false, "kinetic_energy": "O 99%", "motion": "turns CO₃ groups"}, {"frequency_cm-1": 217, "symmetry": "B3g", "relative_intensity": null, "raman_active": true, "kinetic_energy": "O 98%", "motion": "turns CO₃ groups"}, {"frequency_cm-1": 224, "symmetry": "Ag", "relative_intensity": null, "raman_active": true, "kinetic_energy": "O 94%", "motion": "turns CO₃ groups"}, {"frequency_cm-1": 226, "symmetry": "B1u (∥ c)", "relative_intensity": 0, "raman_active": false, "kinetic_energy": "O 79%, C 21%", "motion": "shifts CO₃ groups"}, {"frequency_cm-1": 228, "symmetry": "B2g", "relative_intensity": null, "raman_active": true, "kinetic_energy": "O 82%, C 17%", "motion": "shifts CO₃ groups"}, {"frequency_cm-1": 235, "symmetry": "B3u (∥ a)", "relative_intensity": 0, "raman_active": false, "kinetic_energy": "O 97%", "motion": "turns CO₃ groups"}, {"frequency_cm-1": 687, "symmetry": "B3g", "relative_intensity": null, "raman_active": true, "kinetic_energy": "O 92%", "motion": "bends CO₃ groups"}, {"frequency_cm-1": 688, "symmetry": "Au", "relative_intensity": null, "raman_active": false, "kinetic_energy": "O 92%", "motion": "bends CO₃ groups"}, {"frequency_cm-1": 688, "symmetry": "Ag", "relative_intensity": null, "raman_active": true, "kinetic_energy": "O 92%", "motion": "bends CO₃ groups"}, {"frequency_cm-1": 690, "symmetry": "B2u (∥ b)", "relative_intensity": 1, "raman_active": false, "kinetic_energy": "O 93%", "motion": "bends CO₃ groups"}, {"frequency_cm-1": 692, "symmetry": "B1g", "relative_intensity": null, "raman_active": true, "kinetic_energy": "O 93%", "motion": "bends CO₃ groups"}, {"frequency_cm-1": 692, "symmetry": "B1u (∥ c)", "relative_intensity": 1, "raman_active": false, "kinetic_energy": "O 93%", "motion": "bends CO₃ groups"}, {"frequency_cm-1": 697, "symmetry": "B2g", "relative_intensity": null, "raman_active": true, "kinetic_energy": "O 94%", "motion": "bends CO₃ groups"}, {"frequency_cm-1": 702, "symmetry": "B3u (∥ a)", "relative_intensity": 0, "raman_active": false, "kinetic_energy": "O 92%", "motion": "bends CO₃ groups"}, {"frequency_cm-1": 848, "symmetry": "B3u (∥ a)", "relative_intensity": 4, "raman_active": false, "kinetic_energy": "C 80%, O 20%", "motion": "bends CO₃ groups"}, {"frequency_cm-1": 849, "symmetry": "Ag", "relative_intensity": null, "raman_active": true, "kinetic_energy": "C 80%, O 20%", "motion": "bends CO₃ groups"}, {"frequency_cm-1": 876, "symmetry": "B2g", "relative_intensity": null, "raman_active": true, "kinetic_energy": "C 79%, O 21%", "motion": "bends CO₃ groups"}, {"frequency_cm-1": 877, "symmetry": "B1u (∥ c)", "relative_intensity": 0, "raman_active": false, "kinetic_energy": "C 79%, O 21%", "motion": "bends CO₃ groups"}, {"frequency_cm-1": 1070, "symmetry": "B2g", "relative_intensity": null, "raman_active": true, "kinetic_energy": "O 100%", "motion": "stretches C–O symmetrically"}, {"frequency_cm-1": 1071, "symmetry": "B1u (∥ c)", "relative_intensity": 0, "raman_active": false, "kinetic_energy": "O 100%", "motion": "stretches C–O symmetrically"}, {"frequency_cm-1": 1072, "symmetry": "B3u (∥ a)", "relative_intensity": 0, "raman_active": false, "kinetic_energy": "O 100%", "motion": "stretches C–O symmetrically"}, {"frequency_cm-1": 1072, "symmetry": "Ag", "relative_intensity": null, "raman_active": true, "kinetic_energy": "O 100%", "motion": "stretches C–O symmetrically"}, {"frequency_cm-1": 1393, "symmetry": "Au", "relative_intensity": null, "raman_active": false, "kinetic_energy": "C 73%, O 27%", "motion": "stretches C–O antisymmetrically"}, {"frequency_cm-1": 1407, "symmetry": "B3g", "relative_intensity": null, "raman_active": true, "kinetic_energy": "C 73%, O 27%", "motion": "stretches C–O antisymmetrically"}, {"frequency_cm-1": 1419, "symmetry": "B3u (∥ a)", "relative_intensity": 0, "raman_active": false, "kinetic_energy": "C 73%, O 27%", "motion": "stretches C–O antisymmetrically"}, {"frequency_cm-1": 1421, "symmetry": "Ag", "relative_intensity": null, "raman_active": true, "kinetic_energy": "C 73%, O 27%", "motion": "stretches C–O antisymmetrically"}, {"frequency_cm-1": 1430, "symmetry": "B2u (∥ b)", "relative_intensity": 100, "raman_active": false, "kinetic_energy": "C 74%, O 26%", "motion": "stretches C–O antisymmetrically"}, {"frequency_cm-1": 1432, "symmetry": "B1u (∥ c)", "relative_intensity": 100, "raman_active": false, "kinetic_energy": "C 74%, O 26%", "motion": "stretches C–O antisymmetrically"}, {"frequency_cm-1": 1434, "symmetry": "B1g", "relative_intensity": null, "raman_active": true, "kinetic_energy": "C 74%, O 26%", "motion": "stretches C–O antisymmetrically"}, {"frequency_cm-1": 1522, "symmetry": "B2g", "relative_intensity": null, "raman_active": true, "kinetic_energy": "C 72%, O 28%", "motion": "stretches C–O antisymmetrically"}]}, "structure": {"cell": {"a": 6.396, "b": 5.332, "c": 8.948}, "sites": [["Ba", "4c", 0.2458, 0.25, 0.0838], ["C", "4c", 0.0823, 0.25, 0.7441], ["O", "4c", 0.0892, 0.25, 0.6001], ["O", "8d", 0.0825, 0.0406, 0.8163]], "relaxed_in": "r²SCAN", "starting_structure": "a measured one from the Crystallography Open Database"}, "ground_state": {"method": "r²SCAN", "program": "dft", "energy_above_hull_meV_per_atom": 0, "magnetic_order": "none"}, "notes_on_the_results": {"notes": ["The second strongest line, at 1432 cm⁻¹, is 100% as strong as the strongest, so a small error could make them change places.", "The Born charges, as means over directions and each element's atoms, are 2.66 for Ba, 2.04 for C and −1.57 for O."]}, "run_times": {"this_property": ["r²SCAN DFPT Γ-point phonons, permittivity and Born charges with their ground state (20 atoms, 36 k-points, further k-points of its own for the field's response): 31 s on 16 vCPUs (AMD EPYC)."]}}